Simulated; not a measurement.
{"fragment": "Mo((CH3)3CN)N", "formula": "MoC4H9N2", "face": "β-Mo₂N(001)", "about": "Part of a network of reactions for the thermal atomic layer deposition of Mo2N on itself. The slab was cut from the crystal at rev-vdW-DF2's lattice (a = 4.244, c = 7.987 Å), and is 10.3 Å thick, with its lowest 67% of atoms held and Mo and N outermost. In rev-vdW-DF2 it had the lowest surface energy of 12 endings with the film's own formula, of 8 low-index faces that aren't polar, each in its smallest cell. In rev-vdW-DF2's tests of this slab with Cl, CO and an adatom, a finer k-mesh than the energies' moved an energy of adsorption by up to 0.03 eV (1.3%), a wider cell (where the site was the same) by 0.01 eV (0.4%), and more held layers by 0.01 eV (0.6%), where the percentages are of those energies' mean size. In rev-vdW-DF2 3.5% of the bulk crystal's phonon modes are imaginary, down to 125i cm⁻¹, so it may distort, though this slab didn't. By that functional's static energies this ending would take up more N wherever the film is stable, so a lone fragment here binds to a face that would probably be partly covered. Vibrations are taken on a rigid slab, so by the reduced mass the stretch of a bond to one of its N, other than H's, can be a quarter or more too low. The film is taken to be this form of the crystal, though it may grow in another, or be amorphous.", "method": "Plane-wave PAW DFT. rev-vdW-DF2 made the structures and vibrations, from starts that learned potentials proposed, and r²SCAN+rVV10, optB88-vdW and RPBE are single points on those structures. optB88-vdW is close kin to rev-vdW-DF2, so their agreement shows little, and RPBE has no dispersion, so it binds large fragments too weakly. A star marks what is adsorbed. Each fragment is alone in its cell on a clean face, where a film that grows is crowded and rough. Energies are electronic, with no zero-point energy unless they say so. The slab is Mo72N36, with its lowest 72 atoms held, in a cell of 1.08 nm² by 27.5 Å, with a dipole correction. Its k-mesh is 2×2 shifted for structures and 3×3 shifted for energies, which are extrapolated from a Gaussian smearing of 0.2 eV. Each energy had a search for lower electronic states. rev-vdW-DF2's also tested for a magnet, and the other methods have spin only where it found one. Free molecules and solids were relaxed in rev-vdW-DF2 too, in cells and meshes of their own, and each method has one cutoff for them and the slab. Atoms count as bonded within 1.22 times the sum of their covalent radii plus 0.1 Å, and hollows of different stacking aren't told apart. Wavenumbers are with the slab held still, so by the reduced mass the stretch of a bond to one of its atoms is too low, by up to about half where that atom is much the lighter.", "search": "The learned potential PET-MAD relaxed 112 starts, which were made by docking it at random sites. It then tried 96 changes to the lowest. Another learned potential relaxed 144 more starts. DFT relaxed 5 of the proposed structures.", "known_errors": ["Against 9 binding energies of H, O and small molecules on Ru, Rh and Ir, derived from measurements, the mean absolute error was 0.33 eV (29% of the mean size) in rev-vdW-DF2, 0.49 (43%) in r²SCAN+rVV10, 0.33 (29%) in optB88-vdW and 0.29 (25%) in RPBE. In rev-vdW-DF2, all of them were too strong. RPBE's error is mostly that of NH₃ and two alkanes, which it binds too weakly or not at all. In rev-vdW-DF2, 7 differences between them of over 0.2 eV (0.61 on average) were 25% off, and 100% had the right sign. So rev-vdW-DF2 missed our pass mark (0.2 eV and 25%, with differences under 50% off and 85% right in sign). Trends between faces are barely tested. No measured case had a halogen, a precursor or a large ligand, or was on Mo or a compound.", "In all 26 whole reactions that were checked against tabulated enthalpies (of metal halides, carbonyls and RuO₄), all four methods put the way from the gaseous precursor to the film too far uphill, by a mean 1.6 to 1.9 eV a molecule (47% to 57% of the mean size). Their spread doesn't show this error, and how it's shared among the steps is unknown.", "A random 75 early fragments were searched again, about three times as hard and from another seed. In rev-vdW-DF2 that found a state over 0.1 eV lower (3% of a mean formation energy) in 6 of them, by at most 0.8 eV. The larger ones among them had had about 50 to 65 starts on PET-MAD, where later ones have 112."], "formation_energy_eV": {"reaction": "Mo(solid) + 4 CH4(g) + 2 NH3(g) → Mo((CH3)3CN)N* + 6.5 H2(g)", "rev-vdW-DF2": 2.27, "r²SCAN+rVV10": 2.6, "optB88-vdW": 2.01, "RPBE": 4.42, "range": "2.41 eV, 85% of their mean size (0.59 eV without RPBE)", "signs": "agree"}, "in_rev-vdW-DF2": {"bonded": "Mo to 4 Mo; N to 1 Mo (×2)", "bonds_to_the_slab_Å": {"Mo1–Mo(s)": [2.65, 2.66, 2.7, 2.71], "N15–Mo(s)": [2.1], "N16–Mo(s)": [1.86]}, "own_bonds_Å": {"C2–C6": 1.54, "C6–C7": 1.54, "C6–C11": 1.54, "Mo1–N15": 1.93, "C6–N15": 1.45, "Mo1–N16": 1.9}, "bader_charge_e": -1.02, "bader_charges_e": {"Mo1": 0.86, "C2": 0.02, "C6": 0.39, "C7": 0.01, "C11": 0.0, "N15": -1.15, "N16": -1.06}, "work_function_eV": {"clean": 4.15, "with_it": 3.94}, "d_band_centre_of_the_bonded_atoms_when_clean_eV": -0.3, "largest_move_of_a_slab_atom_Å": 0.3, "wavenumbers_cm-1": "39 78 84 119 146 181 201 225 247 250 271 301 322 353 382 450 507 521 561 704 770 873 885 920 975 1010 1014 1155 1185 1190 1285 1305 1351 1402 1416 1422 1430 1441 1452 2752 2791 2936 2964 2968 3005 3006 3018 3020", "poses_and_their_eV_above_it_on_the_structures_mesh": [["Mo to 4 Mo; N to 1 Mo (×2)", 0.0], ["Mo to 4 Mo; N to 1 Mo; N to 2 Mo", 0.15], ["Mo to 4 Mo; N to 1 Mo (×2)", 0.18]], "structure_Å": "Mo1 0.00 0.00 1.50; C2 -1.40 -1.68 4.26; H3 -1.86 -2.22 5.10; H4 -0.31 -1.87 4.29; H5 -1.57 -0.60 4.40; C6 -1.98 -2.13 2.91; C7 -3.49 -1.85 2.89; H8 -3.69 -0.77 2.94; H9 -4.01 -2.35 3.72; H10 -3.93 -2.26 1.95; C11 -1.71 -3.63 2.72; H12 -2.11 -4.23 3.56; H13 -0.63 -3.83 2.62; H14 -2.26 -3.98 1.82; N15 -1.32 -1.36 1.86; N16 1.34 1.32 1.78; Mo(s) -1.47 -1.48 -0.23; Mo(s) 1.57 1.56 -0.05; Mo(s) -1.36 1.46 -0.23; Mo(s) 1.47 -1.37 -0.24"}, "doubts": ["Some of these results are doubtful; see the notes after them."], "notes_on_the_results": {"doubts": ["It had the program's warning on its electronic state: density in vacuum."]}, "run_times": ["a search for a fragment's poses with the learned potential PET-MAD (124 atoms): 910 s on 16 vCPUs (Intel Xeon).", "relaxations with a learned potential, and not DFT (124 atoms): 34 s on one shared H100.", "rev-vdW-DF2 relaxation of a slab, 6 runs (108 to 124 atoms): 56 to 526 s each on 16 vCPUs (AMD EPYC, Intel Xeon).", "rev-vdW-DF2 single point on a slab, with a search for lower electronic states, 3 runs (108 to 124 atoms): 31 to 1,723 s each on 16 vCPUs (AMD EPYC, Intel Xeon).", "r²SCAN+rVV10 single point on a slab, with a search for lower electronic states, 2 runs (108 to 124 atoms): 192 to 227 s each on 16 vCPUs (AMD EPYC).", "optB88-vdW single point on a slab, with a search for lower electronic states, 2 runs (108 to 124 atoms): 95 to 115 s each on 16 vCPUs (AMD EPYC, Intel Xeon).", "RPBE single point on a slab, with a search for lower electronic states, 2 runs (108 to 124 atoms): 122 to 160 s each on 16 vCPUs (Intel Xeon).", "rev-vdW-DF2 force constants of an adsorbate by finite differences in the DFT code, 3 runs (124 atoms): 893 to 4,854 s each on 16 vCPUs (Intel Xeon)."]}